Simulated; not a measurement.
{"formula": "Ca3Ir2Ge4", "space_group": "C2/m", "property": "electric field gradients and quadrupole couplings", "method": {"name": "r²SCAN", "program": "dft", "known_error": "These runs use's own PAW data, which differ from the ground state's."}, "notes": ["The gradients are for atoms at rest. Vzz is the tensor's principal value of largest size. A coupling is the size of eQVzz/h, for the isotope's tabulated quadrupole moment Q (Stone, IAEA, INDC(NDS)-0833, 2021). A site's number counts its element's sites in the structure's order.", "Spin–orbit coupling is left out, which can move the gradients at and beside Ir. In our tests it moved some heavy elements' by next to nothing, and Bi's in Bi₂Se₃ by over half."], "caution": "Some of these results are doubtful; see the notes after them.", "structure": {"cell": {"a": 11.016, "b": 4.316, "c": 8.19, "beta": 107.26}, "sites": [["Ca", "2a", 0, 0, 0], ["Ca", "4i", 0.3867, 0, 0.3053], ["Ir", "4i", 0.3094, 0, 0.6384], ["Ge", "4i", 0.1035, 0, 0.4066], ["Ge", "4i", 0.2783, 0, 0.9201]], "relaxed_in": "r²SCAN", "starting_structure": "a calculated one from the Alexandria database"}, "values": {"sites": {"Ca1": {"Vzz_1e21_V_per_m2": -0.76, "asymmetry": 0.26, "isotope": "43Ca", "quadrupole_coupling_size_MHz": 0.754, "highest_NQR_line_MHz": 0.161}, "Ca2": {"Vzz_1e21_V_per_m2": -1.5, "asymmetry": 0.25, "isotope": "43Ca", "quadrupole_coupling_size_MHz": 1.48, "highest_NQR_line_MHz": 0.316}, "Ir": {"Vzz_1e21_V_per_m2": 9.88, "asymmetry": 0.96, "Vzz_axis": "towards a neighbouring Ge", "isotope": "191Ir", "quadrupole_coupling_size_MHz": 195, "highest_NQR_line_MHz": 112}, "Ge1": {"Vzz_1e21_V_per_m2": 11.7, "asymmetry": 0.7, "isotope": "73Ge", "quadrupole_coupling_size_MHz": 55.5, "highest_NQR_line_MHz": 8.87}, "Ge2": {"Vzz_1e21_V_per_m2": -11.7, "asymmetry": 0.82, "isotope": "73Ge", "quadrupole_coupling_size_MHz": 55.6, "highest_NQR_line_MHz": 8.75}}}, "ground_state": {"method": "r²SCAN", "program": "dft", "energy_above_hull_meV_per_atom": 30, "magnetic_order": "none"}, "notes_on_the_results": {"notes": ["By Löwdin's projections in the DFT code, Ir's d orbitals hold 8.12 electrons, and dxy + dx²−y² − (dxz + dyz)/2 − dz² is +0.08, with z along the axis of Vzz. These counts move charge from anions to cations, so they compare only between sites with like neighbours, and to about 0.03 electron. A positive imbalance makes Vzz more positive, but uneven p orbitals, which aren't counted, often outweigh it.", "The gradient at Ir is less sure than the known error says.", "At Ca1, Ca2, Ge1 and Ge2, a coarser mesh of k-points may change the gradient by up to a quarter, or by 0.04 × 10²¹ V/m² where it is small.", "Where the asymmetry is near 1, Vzz's sign and axis say little."]}, "run_times": {"this_property": ["r²SCAN single point with electric field gradients (9 atoms, 2,304 k-points): 80 s on 16 vCPUs (Intel Xeon).", "r²SCAN single point with electric field gradients on a coarser k-mesh as a check (9 atoms, 960 k-points): 55 s on 4 vCPUs (Intel Xeon).", "r²SCAN single point (9 atoms, 480 k-points): 15 s on 16 vCPUs (AMD EPYC).", "Together these used 29 vCPU-minutes."]}}